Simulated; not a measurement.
{"formula": "HfTaGe", "space_group": "Pnma", "property": "orbital make-up of the electronic states", "method": {"name": "r²SCAN, with Löwdin's projections of the states", "program": "our DFT code", "known_error": "In our tests on 61 crystals, our DFT code and VASP agreed within 0.05 eV on a centre and 1 point on a share nine times in ten, but another choice of orbitals often changes a share by 10 to 60% of itself, and typically moves a centre by 0.1 eV, or by 0.3 for an early metal's d and 0.7 for a metal's p."}, "notes": ["Our DFT code projects the states on free atoms' orbitals, made orthogonal by Löwdin's method, and our own script averages over energy, so counts and shares are approximate.", "A shell's centre is the mean energy of the middle 80% of its filled states, over all its element's atoms, and its marks are the means around their 10% and 90% points. Its count includes its share of the bonds, so a formally empty shell has one too.", "Energies are from the Fermi level, and states are counted down to −17 eV. A shell may have gaps between its marks, so its centre is a mean and needn't be a level. Weight in a distant band can pull a mark far out, and the centre too.", "Densities of states are of both spins, and are converged to about 5%, except beside narrow peaks and in dips. Those at the Fermi level are averaged over about 0.1 eV, so beside a steep edge they take in its tail.", "The rest of the states lies in shells that aren't named, such as most elements' outer s, or in no orbital, as between the atoms. Most metals' empty p shells aren't projected on, so their neighbours' counts and shares take in part of that weight.", "These states are calculated without spin–orbit coupling, which would split Hf 5d and Ta 5d."], "values": {"filled_shells": {"Hf 5d": {"electrons_per_atom": 3.1, "centre_eV": -2.01, "lower_mark_eV": -6.3, "upper_mark_eV": -0.5}, "Ta 5d": {"electrons_per_atom": 4.1, "centre_eV": -1.88, "lower_mark_eV": -5.3, "upper_mark_eV": -0.5}, "Ge 4s": {"electrons_per_atom": 1.2, "centre_eV": -9.37, "lower_mark_eV": -10.4, "upper_mark_eV": -6.2}, "Ge 4p": {"electrons_per_atom": 3.1, "centre_eV": -3.28, "lower_mark_eV": -5.3, "upper_mark_eV": -1.2}}, "states_at_the_fermi_level_per_eV_per_atom": 0.44, "mean_states_per_eV_per_atom_in_ranges_from_the_fermi_level": {"−1.5 to 0 eV": 0.96, "−0.3 to 0 eV": 0.49, "0 to 0.3 eV": 0.36, "0 to 1.5 eV": 0.31}, "shares_at_the_fermi_level_percent": {"Ta 5d": 47, "Hf 5d": 38, "Ge 4p": 8, "Ge 4s": 1, "the rest": 6}, "states_at_the_fermi_level_per_eV_per_atom_of_its_element": {"Hf 5d": 0.5, "Ta 5d": 0.61, "Ge 4s": 0.008, "Ge 4p": 0.11}}, "structure": {"cell": {"a": 7.002, "b": 3.635, "c": 8.525}, "sites": [["Hf", "4c", 0.0463, 0.25, 0.1649], ["Ta", "4c", 0.1316, 0.25, 0.5583], ["Ge", "4c", 0.2509, 0.25, 0.857]], "relaxed_in": "r²SCAN", "starting_structure": "a calculated one, made by putting other elements into a structure from the Materials Project or the Crystallography Open Database and relaxing it with the learned potential PET-OMat"}, "ground_state": {"method": "r²SCAN", "program": "our DFT code", "energy_above_hull_meV_per_atom": 0, "magnetic_order": "none"}, "notes_on_the_results": {"notes": ["Within 1.5 eV of the Fermi level the density of states, per eV and atom and averaged over about 0.1 eV, is highest (1.43) at −1.00 eV. It stays above half of that from −1.68 to −0.43 eV, which reaches beyond those 1.5 eV. Within 1.5 eV of the Fermi level it is lowest (0.19) at +0.60 eV."]}, "run_times": {"this_property": ["Our DFT code, r²SCAN single point with density of states (12 atoms, 200 k-points, 1,440-point k-mesh for the density of states): 52 s on 16 vCPUs (AMD EPYC)."]}}